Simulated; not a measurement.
{"title": "A matched pair for the selective deposition of HfO₂: HfCl₄, with HCOOH as the inhibitor, on W(110) and on Si₃N₄", "precursor": "HfCl₄ [hafnium tetrachloride]", "inhibitor": "HCOOH [formic acid]", "co-reactant": "H₂O [water]", "series": ["Selective deposition: each precursor, after HCOOH [formic acid], on two surfaces. The first is bare W(110), and the second is amorphous Si₃N₄ with 4.3 NH₂ and 4.3 NH per nm²", "Selective deposition: HfCl₄ [hafnium tetrachloride], after each inhibitor, on two surfaces. The first is bare W(110), and the second is amorphous Si₃N₄ with 4.3 NH₂ and 4.3 NH per nm²"], "method": "Plane-wave PAW DFT, on periodic slabs. Learned potentials quenched any glass and proposed the poses and paths, and r²SCAN+rVV10 refined the lowest, so it gives the structures, bond lengths and charges. The other functionals' energies are single points on those structures, with hybrids only where the slab has a gap. A lower pose or path may exist, and only a few sorts of first reaction were searched. On a layer those were up to three sorts at what is left of the surface, and one attack on the inhibitor.", "known_errors": "Such calculations failed our test of whether they predict a measured selectivity. A kinetic rule, which we fixed beforehand, turned their energies into a call of growth on one surface, on the other, or with no selectivity. It was right for 22 of 50 published cases (44%), where always saying “no selectivity” is right for 25. Of the 25 selective cases it got 6 and had 3 backwards, and it called 9 of the other 25 selective. Where all the functionals agreed it was right for 19 of 38. On 24 further cases it got 11, as does that same guess. This tests the slabs, the energies and that rule together, and says nothing of any one energy's accuracy. The simpler comparisons of rates that are given here weren't tested themselves, and neither they nor the methods' agreement should be read as a forecast of whether or where a film grows. Each surface is one small, ideal patch, which is taken to stay as it is. A rate is that of the most reactive site that was found, however scarce, so a face with few such sites can seem as reactive as one with many. Steps, grain boundaries, dirt, later reactions, the precursor's decomposition in the gas and the growth of nuclei are left out, so a ratio of first steps' rates isn't a film's selectivity. This method's transition states missed our check against measurements: r²SCAN+rVV10 put 18 of 19, mostly of small molecules on silicon and metals, lower against the gas than experiments do, and was off by 0.38 eV on average (76% of their mean size, or 3.7 decades in a rate at 250 °C), and rev-vdW-DF2 by 0.30 eV (59%). A second check judged r²SCAN+rVV10's mean errors by pass marks that we fixed beforehand. Its measurements are mostly of small molecules, and its desorptions mostly of weakly bound ones, near 200 K. The 55 free-energy barriers to desorption from metals were 22% off, mostly too high, which passes, but is no better than guessing one value for all (rev-vdW-DF2 was 30% off, mostly too low, and misses). Without Au and Ag r²SCAN+rVV10's error is 32%, which would miss. The 31 on bare oxides and graphite were 18% off, which passes (rev-vdW-DF2 was 29% off, and misses). The 20 prefactors of desorption were 1.5 decades off, mostly too high, which only just passes, but is no better than guessing one value for all. The 16 free-energy barriers to a first reaction on metals were 26% off, mostly too low, which misses (rev-vdW-DF2 was 26% off, mostly too low, and misses). The 14 free-energy barriers to a layer's decomposition on metals were 51% off, mostly too high, which misses, and is no better than guessing one value for all (rev-vdW-DF2 was 50% off, and misses). The worst was four times too high, in a perfect layer that left its fragments no free site, and 3 more layers gave no value. The 10 chances that a precursor reacts at a collision were 4.2 decades off, too high in 8, which misses, and is no better than guessing one value for all (rev-vdW-DF2 was 4.0 decades off, too high in 8, and misses). About half of those references are our estimates from the dose that saturates a face, whereas the calculation is for its best site. The 12 chances that H₂ or CH₄ reacts at a collision with a metal were 1.6 decades off, too high in 12, which passes (rev-vdW-DF2 was 1.0 decades off, too high in 10, and passes). The 43 full layers' densities were 27% off, which misses. On metals the outcome was right for 42 of 43 molecules that react on heating, and 18 of 27 that leave whole, which misses. Another 5 of its slowest cases hadn't ended. No rate was checked for a precursor of Mo, Ru or Hf, on a native oxide, or for any precursor on a layer. The Si₃N₄ slab isn't in its lowest form. The values here count from the slab as it was prepared, unless they say otherwise.", "definitions": "Energies are electronic ones, in eV, with no zero-point term. A binding energy, a top and a reaction energy count from the surface and the molecule apart, and are negative where they lie lower. A reaction's top is its highest saddle, or what stands in for one, and its products may lie higher still. Its barrier is that top above the whole molecule's bound state, as it's given. No barrier was searched between that state and the gas or a path's start, so the desorption barrier is taken as the binding's size. A reaction's values are those of the site where its path was followed, and its product may lie lower at another. A table of the fastest reaction's rates takes each method's own fastest at each temperature. But on a layer each reaction's way in from the gas was followed too, and gives the top where it's the harder step. A layer's loss counts from the intact layer, with any co-reactant apart. It's that of one of the better-held molecules, so a weaker one may go sooner, and the last ones later. A method that has no value for it is given r²SCAN+rVV10's in the fates. Those and the uptakes are a freshly dosed layer's, before any co-reactant. A star marks what is bound to the surface, and ·H a molecule or ligand that has taken up a hydrogen.", "rates": {"about": "Rates are by transition-state theory, from each named method's energies on r²SCAN+rVV10's structures, with a value for each temperature. The spread is the range of the methods' logarithms. rev-vdW-DF2 and optB88-vdW are close kin, so their agreement shows little. Gases are ideal, with their translation, rigid rotation, symmetry number and spin. Calculated vibrations are r²SCAN+rVV10's harmonic ones, of the whole molecule and of the surface's light atoms that it engages. A small imaginary one counts as real, and any under 50 cm⁻¹ is raised to that. Vibrations from the clean face are r²SCAN+rVV10's harmonic ones for the same sort of state without the inhibitor, so they leave out any entropy that crowding takes. Estimated vibrations come from a rule of ours, which turns a gas's rigid motions into soft vibrations and is fitted to calculated ones, so their prefactors are only typical ones. On 919 calculated states, most of them outside that fit, it misses the free energy's thermal part by 12% on average (about 13-fold in a rate at 280 °C), and by far more with bulky ligands, so it's shifted to match a like calculated state where there is one. Every site is taken to cover 0.2 nm², to match the calculated one, to ignore its neighbours and to trap each molecule that strikes it while it's empty. Desorption follows from that by detailed balance. “At once” marks a constant over kT/h, about 10¹³ s⁻¹, where this theory fails and no spread is given. A reaction's rate is how fast an unreacted site is converted for good, if that were its only reaction. A product can fall back until its by-product leaves, or until a further step uses it up, which is assumed to take a second. Only the time that a site spends unreacted is counted, so a rate can exceed that step's. A layer's group that leaves as a molecule counts as lost only once it's in the gas. An H atom that splits off an arriving molecule on a metal is assumed not to return. The rate includes the wait for a molecule, so it can't exceed the collisions, and methods that all reach that limit may still differ on the barrier. Tunnelling, other conformers and a weakly bound molecule's free gliding are left out, so the spread isn't the whole error. These are single steps on an ideal face, and not rates of growth.", "celsius": [150, 250, 350], "pressures_Pa": {"precursor": 10, "inhibitor": 100, "co-reactant": 100}}, "surfaces": {"W(110)": {"is": "bare W(110)", "work_function_eV": {"r²SCAN+rVV10": 4.99}}, "Si₃N₄": {"is": "amorphous Si₃N₄ with 4.3 NH₂ and 4.3 NH per nm²", "note": "This is one patch of 1.2 nm² of one glass, whose sites differ from each other and from other patches'. Its top has tetrahedra that share an edge, which may be unusually reactive.", "slab's_band_edges_from_the_vacuum_eV": {"r²SCAN+rVV10": {"highest_filled": -4.53, "lowest_empty": -0.76}, "HSE06-D3(BJ)": {"highest_filled": -5.15, "lowest_empty": -0.75}}}}, "precursor_on_the_clean_surfaces": {"W(110)": {"cell": "1.13 nm², 64 atoms before the gas, 3×3 k-points and 510 eV", "whole_molecule": {"held_by": "4 bonds between its Hf and the face's W and 3 bonds between its Cl and the face's W", "shortest_distances_Å": {"its Hf to the face's W": 2.76, "its Cl to the face's W": 2.51}, "its_most_stretched_bond": "Hf–Cl, by 10%", "bader_charge_of_the_bound_molecule_e": -0.65, "binding_energy_eV": {"r²SCAN+rVV10": -3.09, "rev-vdW-DF2": -2.74, "optB88-vdW": -2.7, "spread": "0.39 eV (13%)"}, "vibrations": "calculated", "desorption": {"log10_prefactor_per_second_at_250_C": 17.4, "log10_rate_constant_per_second": {"r²SCAN+rVV10": [-18.1, -11.3, -6.7], "rev-vdW-DF2": [-14.0, -8.0, -3.9], "optB88-vdW": [-13.5, -7.6, -3.6], "spread": [4.6, 3.7, 3.1]}}}, "fastest_reaction_by_r²SCAN+rVV10_at_250_C": {"equation": "HfCl₄ → HfCl₃* + Cl*", "doubts": ["Some of these results are doubtful; see the notes after them."], "sort": "scission of its Hf–Cl bond", "lengths_at_its_top_Å": {"Hf–Cl, parting": 3.27}, "bader_charge_of_the_gas's_atoms_at_its_end_e": -1.16, "barrier_eV": {"r²SCAN+rVV10": 0.07, "rev-vdW-DF2": 0.12, "optB88-vdW": 0.26, "spread": "0.19 eV"}, "top_eV": {"r²SCAN+rVV10": -3.02, "rev-vdW-DF2": -2.62, "optB88-vdW": -2.44, "spread": "0.58 eV (19%)"}, "reaction_energy_eV": {"rev-vdW-DF2": -2.66, "optB88-vdW": -2.48}, "vibrations": "calculated", "log10_prefactor_per_second_at_250_C": 12.2, "notes_on_the_results": {"doubts": ["By r²SCAN+rVV10 at 250 °C its product mostly falls back, so its rate rests on the assumed further step, and would be higher if that is quicker, as when its parts move apart on the metal or one of them desorbs."]}}, "log10_rate_of_the_fastest_reaction_per_site_per_second": {"r²SCAN+rVV10": [-0.8, -0.7, -0.6], "rev-vdW-DF2": [-1.3, -1.1, -1.0], "optB88-vdW": [-3.1, -2.6, -2.2], "spread": [2.3, 1.9, 1.6]}}, "Si₃N₄": {"cell": "1.16 nm², 105 atoms before the gas, 1×1 k-points and 510 eV", "whole_molecule": {"held_by": "2 bonds between its Hf and the face's N and 1 hydrogen bond between its Cl and the face's H", "shortest_distances_Å": {"its Hf to the face's N": 2.32, "its Cl to the face's H": 2.37}, "its_most_stretched_bond": "Hf–Cl, by 7%", "bader_charge_of_the_bound_molecule_e": -0.2, "binding_energy_eV": {"r²SCAN+rVV10": -2.08, "rev-vdW-DF2": -1.84, "optB88-vdW": -2.03, "HSE06-D3(BJ)": -2.35, "ωB97M-V": -2.29, "spread": "0.51 eV (25%)"}, "vibrations": "calculated", "desorption": {"log10_prefactor_per_second_at_250_C": 17.7, "log10_rate_constant_per_second": {"r²SCAN+rVV10": [-5.6, -1.1, 1.9], "rev-vdW-DF2": [-2.8, 1.1, 3.8], "optB88-vdW": [-5.0, -0.7, 2.3], "HSE06-D3(BJ)": [-8.9, -3.8, -0.3], "ωB97M-V": [-8.2, -3.2, 0.1], "spread": [6.1, 4.9, 4.1]}}}, "fastest_reaction_by_r²SCAN+rVV10_at_250_C": {"equation": "N–H* + HfCl₄ → N–HfCl₃* + HCl", "sort": "exchange of its Cl with the face's N–H", "lengths_at_its_top_Å": {"N–H, parting": 1.52, "Hf–Cl, parting": 4.18, "Hf–N, forming": 2.13}, "barrier_eV": {"r²SCAN+rVV10": 0.79, "rev-vdW-DF2": 0.77, "optB88-vdW": 0.8, "HSE06-D3(BJ)": 0.85, "ωB97M-V": 0.97, "spread": "0.20 eV (25%)"}, "top_eV": {"r²SCAN+rVV10": -1.29, "rev-vdW-DF2": -1.07, "optB88-vdW": -1.22, "HSE06-D3(BJ)": -1.5, "ωB97M-V": -1.33, "spread": "0.43 eV (33%)"}, "reaction_energy_with_the_by_product_in_the_gas_eV": {"r²SCAN+rVV10": -0.81, "rev-vdW-DF2": -0.64, "optB88-vdW": -0.76, "HSE06-D3(BJ)": -1.02, "ωB97M-V": -0.99, "spread": "0.38 eV (47%)"}, "desorption_barrier_of_the_by_product_eV": {"r²SCAN+rVV10": 0.48, "rev-vdW-DF2": 0.44, "optB88-vdW": 0.48, "HSE06-D3(BJ)": 0.49, "ωB97M-V": 0.37, "spread": "0.12 eV (25%)"}, "vibrations": "calculated", "log10_prefactor_per_second_at_250_C": 12.0}, "log10_rate_of_the_fastest_reaction_per_site_per_second": {"r²SCAN+rVV10": [2.4, 4.0, 4.1], "rev-vdW-DF2": [3.1, 4.1, 4.1], "optB88-vdW": [2.3, 4.0, 4.1], "HSE06-D3(BJ)": [1.6, 3.9, 4.1], "ωB97M-V": [1.7, 3.7, 4.0], "spread": [1.5, 0.4, 0.1]}}}, "inhibitor_on_the_clean_surfaces": {"W(110)": {"cell": "1.13 nm², 64 atoms before the gas, 3×3 k-points and 540 eV", "whole_molecule": {"held_by": "1 bond between its C and the face's W and 3 bonds between its O and the face's W", "shortest_distances_Å": {"its C to the face's W": 2.19, "its O to the face's W": 2.11}, "its_most_stretched_bond": "C–O, by 20%", "bader_charge_of_the_bound_molecule_e": -1.08, "binding_energy_eV": {"r²SCAN+rVV10": -2.1, "rev-vdW-DF2": -1.79, "optB88-vdW": -1.78, "spread": "0.32 eV (15%)"}, "vibrations": "calculated", "desorption": {"log10_prefactor_per_second_at_250_C": 18.3, "log10_rate_constant_per_second": {"r²SCAN+rVV10": [-6.1, -1.4, 1.7], "rev-vdW-DF2": [-2.3, 1.7, 4.3], "optB88-vdW": [-2.3, 1.7, 4.3], "spread": [3.8, 3.1, 2.6]}}}, "fastest_reaction_by_r²SCAN+rVV10_at_250_C": {"equation": "HCOOH → CHO₂* + H*, by C–H scission", "sort": "scission of one of its C–H bonds", "lengths_at_its_top_Å": {"C–H, parting": 1.41}, "bader_charge_of_the_gas's_atoms_at_its_end_e": -1.61, "barrier_eV": {"r²SCAN+rVV10": 0.47, "rev-vdW-DF2": 0.5, "optB88-vdW": 0.6, "spread": "0.13 eV (28%)"}, "top_eV": {"r²SCAN+rVV10": -1.64, "rev-vdW-DF2": -1.28, "optB88-vdW": -1.19, "spread": "0.45 eV (27%)"}, "vibrations": "calculated", "log10_prefactor_per_second_at_250_C": 13.8}, "log10_rate_of_the_fastest_reaction_per_site_per_second": {"r²SCAN+rVV10": [5.6, 5.5, 5.5], "rev-vdW-DF2": [5.6, 5.5, 5.5], "optB88-vdW": [5.6, 5.5, 5.5], "spread": [0.0, 0.0, 0.0]}, "other_reactions": [{"equation": "HCOOH → O₂CH* + H*, by O–H scission"}]}, "Si₃N₄": {"cell": "1.16 nm², 105 atoms before the gas, 1×1 k-points and 540 eV", "whole_molecule": {"held_by": "1 hydrogen bond between its H and the face's N and 1 hydrogen bond between its O and the face's H", "shortest_distances_Å": {"its H to the face's N": 1.51, "its O to the face's H": 1.86}, "its_most_stretched_bond": "O–H, by 10%", "bader_charge_of_the_bound_molecule_e": -0.11, "binding_energy_eV": {"r²SCAN+rVV10": -1.02, "rev-vdW-DF2": -0.95, "optB88-vdW": -1.01, "HSE06-D3(BJ)": -1.04, "ωB97M-V": -0.91, "spread": "0.13 eV (13%)"}, "vibrations": "calculated", "desorption": {"log10_prefactor_per_second_at_250_C": 17.5, "log10_rate_constant_per_second": {"r²SCAN+rVV10": [6.1, 8.3, 9.7], "rev-vdW-DF2": [7.0, 9.0, 10.4], "optB88-vdW": [6.2, 8.4, 9.8], "HSE06-D3(BJ)": [5.9, 8.1, 9.6], "ωB97M-V": [7.5, 9.4, 10.7], "spread": [1.6, 1.3, 1.1]}}}, "fastest_reaction_by_r²SCAN+rVV10_at_250_C": {"equation": "NH₂* + HCOOH → O₂CH* + NH₃", "sort": "condensation of its O–H with the face's N–H group", "lengths_at_its_top_Å": {"O–H, parting": 2.72, "H–N, forming": 1.01, "Si–O, forming": 1.72}, "barrier_eV": {"r²SCAN+rVV10": 0.91, "rev-vdW-DF2": 0.89, "optB88-vdW": 0.86, "HSE06-D3(BJ)": 1.0, "ωB97M-V": 0.86, "spread": "0.14 eV (15%)"}, "top_eV": {"r²SCAN+rVV10": -0.11, "rev-vdW-DF2": -0.06, "optB88-vdW": -0.16, "HSE06-D3(BJ)": -0.04, "ωB97M-V": -0.05, "spread": "0.12 eV (109%)"}, "reaction_energy_with_the_by_product_in_the_gas_eV": {"r²SCAN+rVV10": -0.45, "rev-vdW-DF2": -0.41, "optB88-vdW": -0.47, "HSE06-D3(BJ)": -0.42, "ωB97M-V": -0.44, "spread": "0.06 eV (13%)"}, "desorption_barrier_of_the_by_product_eV": {"r²SCAN+rVV10": 0.31, "rev-vdW-DF2": 0.27, "optB88-vdW": 0.32, "HSE06-D3(BJ)": 0.28, "ωB97M-V": 0.3, "spread": "0.05 eV (16%)"}, "vibrations": "calculated", "log10_prefactor_per_second_at_250_C": 13.5}, "log10_rate_of_the_fastest_reaction_per_site_per_second": {"r²SCAN+rVV10": [1.5, 1.5, 1.5], "rev-vdW-DF2": [1.0, 1.0, 1.1], "optB88-vdW": [2.0, 2.0, 1.9], "HSE06-D3(BJ)": [0.5, 0.8, 0.9], "ωB97M-V": [0.8, 0.9, 1.0], "spread": [1.5, 1.2, 1.0]}, "other_reactions": [{"equation": "HCOOH → O₂CH* + H*, by O–H scission, opening one of the face's Si–N bonds", "doubts": ["Some of these results are doubtful; see the notes after them."], "notes_on_the_results": {"doubts": ["At 250 °C its product mostly falls back.", "Its saddle is very loose, or another motion's."]}}]}}, "inhibitor_layers": {"W(110)": {"form": "a layer of CHO₂ from HCOOH, held by O–W bonds (HCOOH → CHO₂* + ½ H₂)", "molecules_in_the_cell": 11, "molecules_per_nm2": 7.4, "height_Å": 3.8, "bonds_to_the_face": {"O–W": {"for_each_molecule": 1.9, "mean_Å": 2.08}}, "share_of_the_face_hidden_from_above": 0.95, "widest_opening_from_above_Å": 0.5, "widest_opening_with_one_missing_Å": 2.2, "energy_of_adding_the_first_eV": {"r²SCAN+rVV10": -2.18, "rev-vdW-DF2": -2.01, "optB88-vdW": -2.1, "spread": "0.17 eV (8%)"}, "loss_by_heat": {"equation": "CHO₂* → H* + CO₂", "doubts": ["Some of these results are doubtful; see the notes after them."], "vibrations": "calculated", "notes_on_the_results": {"doubts": ["A stretch of its way has no located saddle, and a higher one may lie there.", "The layer is crowded, in that its weakest molecule gains 0.9 eV less than a lone one in r²SCAN+rVV10. Any one molecule's loss can relieve that, so a fast loss may only thin the layer."]}}, "loss_by_H₂O": {"equation": "CHO₂* + H₂O → HCOOH + OH*", "doubts": ["Some of these results are doubtful; see the notes after them."], "note": "In r²SCAN+rVV10 its top is crossed far faster than this, and the rate is set by the escape of what leaves.", "vibrations": "calculated", "notes_on_the_results": {"doubts": ["The layer is crowded, in that its weakest molecule gains 0.9 eV less than a lone one in r²SCAN+rVV10. Any one molecule's loss can relieve that, so a fast loss may only thin the layer."]}}}, "Si₃N₄": {"form": "a layer of CHO₂ from HCOOH, held by O–Si bonds, in place of some of the face's NH₂ (HCOOH + NH₂* → CHO₂* + NH₃)", "molecules_in_the_cell": 5, "molecules_per_nm2": 4.3, "height_Å": 1.8, "bonds_to_the_face": {"O–Si": {"for_each_molecule": 1.0, "mean_Å": 1.68}}, "hydrogen_bonds": {"the face's N–H to its O": {"for_each_molecule": 0.4, "mean_Å": 2.24}}, "share_of_the_face_hidden_from_above": 0.56, "widest_opening_from_above_Å": 4.6, "widest_opening_with_one_missing_Å": 4.5, "face's_protons_left_in_the_cell": {"N–H": 5}, "energy_of_adding_the_first_eV": {"r²SCAN+rVV10": -0.73, "rev-vdW-DF2": -0.67, "optB88-vdW": -0.75, "HSE06-D3(BJ)": -0.67, "ωB97M-V": -0.74, "spread": "0.08 eV (11%)"}, "loss_by_heat": {"equation": "CHO₂* + H* → HCOOH", "doubts": ["Some of these results are doubtful; see the notes after them."], "vibrations": "calculated", "notes_on_the_results": {"doubts": ["Its energy rises all the way to its products, with no transition state.", "The layer is crowded, in that its weakest molecule gains 0.3 eV less than a lone one in r²SCAN+rVV10. Any one molecule's loss can relieve that, so a fast loss may only thin the layer."]}}, "loss_by_H₂O": {"equation": "CHO₂* + H₂O → HCOOH + OH*", "doubts": ["Some of these results are doubtful; see the notes after them."], "vibrations": "calculated", "notes_on_the_results": {"doubts": ["The layer is crowded, in that its weakest molecule gains 0.3 eV less than a lone one in r²SCAN+rVV10. Any one molecule's loss can relieve that, so a fast loss may only thin the layer."]}}}}, "precursor_on_a_full_layer": {"W(110)": {"note": "These take the layer as given, though r²SCAN+rVV10 doesn't show it to stay at 350 °C.", "cell": "1.48 nm², with 128 atoms in the slab and its layer, 2×2 k-points and a cutoff of 540 eV", "whole_molecule": {"held_by": "bonding of its Hf to an inhibitor's O", "shortest_distances_Å": {"its Hf to an inhibitor's O": 2.13}, "height_of_its_Hf_above_the_undisturbed_layer's_highest_heavy_atom_Å": 2.1, "bader_charge_of_the_bound_molecule_e": -0.11, "binding_energy_eV": {"r²SCAN+rVV10": -1.64, "rev-vdW-DF2": -1.43, "optB88-vdW": -1.58, "spread": "0.21 eV (13%)"}, "vibrations": "estimated", "desorption": {"log10_prefactor_per_second_at_250_C": 18.3, "log10_rate_constant_per_second": {"r²SCAN+rVV10": [-0.5, 3.1, 5.5], "rev-vdW-DF2": [2.0, 5.1, 7.2], "optB88-vdW": [0.2, 3.7, 6.0], "spread": [2.5, 2.0, 1.7]}}}, "fastest_reaction_by_r²SCAN+rVV10_at_250_C": {"equation": "HfCl₄ → HfCl₃* + Cl*", "doubts": ["Some of these results are doubtful; see the notes after them."], "sort": "scission of its Hf–Cl bond", "lengths_at_its_top_Å": {"Hf–Cl, parting": 2.66}, "barrier_eV": {"r²SCAN+rVV10": 1.18, "rev-vdW-DF2": 1.29, "optB88-vdW": 1.22, "spread": "0.11 eV (9%)"}, "top_eV": {"r²SCAN+rVV10": -0.46, "rev-vdW-DF2": -0.14, "optB88-vdW": -0.36, "spread": "0.32 eV (70%)"}, "reaction_energy_eV": {"r²SCAN+rVV10": -1.1, "rev-vdW-DF2": -0.83, "optB88-vdW": -1.0, "spread": "0.27 eV (25%)"}, "vibrations": "from the clean face and estimated", "log10_prefactor_per_second_at_250_C": 13.1, "notes_on_the_results": {"doubts": ["By r²SCAN+rVV10 at 250 °C its product mostly falls back, so its rate rests on the assumed further step, and would be higher if that is quicker.", "The search moved inhibitors by up to 2.8 Å across the face, and the energies include that. No barrier to those moves was calculated, so the layer may block more than this shows."]}}, "log10_rate_of_the_fastest_reaction_per_site_per_second": {"r²SCAN+rVV10": [-6.4, -5.2, -5.7], "rev-vdW-DF2": [-7.2, -6.8, -7.9], "optB88-vdW": [-7.0, -5.7, -6.5], "spread": [0.8, 1.6, 2.2]}}, "Si₃N₄": {"cell": "1.16 nm², with 110 atoms in the slab and its layer, 1×1 k-points and a cutoff of 540 eV", "whole_molecule": {"held_by": "bonding of its Hf to an inhibitor's O and hydrogen bonding of its Cl to the face's H", "shortest_distances_Å": {"its Cl to the face's H": 2.35, "its Hf to an inhibitor's O": 2.26}, "height_of_its_Hf_above_the_undisturbed_layer's_highest_heavy_atom_Å": 1.2, "bader_charge_of_the_bound_molecule_e": -0.07, "binding_energy_eV": {"r²SCAN+rVV10": -1.64, "rev-vdW-DF2": -1.37, "optB88-vdW": -1.57, "HSE06-D3(BJ)": -1.67, "ωB97M-V": -1.77, "spread": "0.40 eV (24%)"}, "vibrations": "estimated", "desorption": {"log10_prefactor_per_second_at_250_C": 17.1, "log10_rate_constant_per_second": {"r²SCAN+rVV10": [-2.6, 1.2, 3.7], "rev-vdW-DF2": [0.7, 3.8, 5.9], "optB88-vdW": [-1.7, 1.9, 4.3], "HSE06-D3(BJ)": [-2.9, 0.9, 3.5], "ωB97M-V": [-4.1, -0.1, 2.7], "spread": [4.8, 3.9, 3.2]}}}, "fastest_reaction_by_r²SCAN+rVV10_at_250_C": {"equation": "N–H* + HfCl₄ → N–HfCl₃* + HCl", "sort": "exchange of its Cl with the face's N–H", "lengths_at_its_top_Å": {"N–H, parting": 1.62, "H–Cl, forming": 1.4, "Hf–N, forming": 2.06}, "barrier_eV": {"r²SCAN+rVV10": 1.89, "rev-vdW-DF2": 1.73, "optB88-vdW": 1.72, "HSE06-D3(BJ)": 1.75, "ωB97M-V": 2.01, "spread": "0.29 eV (15%)"}, "top_eV": {"r²SCAN+rVV10": 0.25, "rev-vdW-DF2": 0.37, "optB88-vdW": 0.15, "HSE06-D3(BJ)": 0.08, "ωB97M-V": 0.24, "spread": "0.29 eV (116%)"}, "reaction_energy_with_the_by_product_in_the_gas_eV": {"r²SCAN+rVV10": 0.25, "rev-vdW-DF2": 0.27, "optB88-vdW": 0.09, "HSE06-D3(BJ)": 0.01, "ωB97M-V": 0.14, "spread": "0.26 eV (104%)"}, "vibrations": "calculated and from the clean face and estimated", "log10_prefactor_per_second_at_250_C": 13.1, "notes_on_the_results": {"doubts": ["In DFT its products didn't keep the equation's bonds while they lay together on the surface, so only their energy apart is given."]}}, "log10_rate_of_the_fastest_reaction_per_site_per_second": {"r²SCAN+rVV10": [-9.3, -5.0, -2.3], "rev-vdW-DF2": [-7.4, -3.7, -2.7], "optB88-vdW": [-7.2, -3.3, -1.1], "HSE06-D3(BJ)": [-7.6, -3.6, -1.0], "ωB97M-V": [-10.7, -6.1, -3.1], "spread": [3.5, 2.8, 2.1]}, "other_reactions": [{"equation": "[CHO₂]* + HfCl₄ → Cl* + [CHO₂]HfCl₃, where the inhibitor's group is in square brackets", "r²SCAN+rVV10": {"reaction_energy_with_the_by_product_in_the_gas_eV": 0.2}}]}}, "precursor_on_a_layer_with_one_molecule_missing": {"W(110)": {"note": "These take the layer as given, though r²SCAN+rVV10 doesn't show it to stay at 350 °C.", "cell": "1.48 nm², with 124 atoms in the slab and its layer, 2×2 k-points and a cutoff of 540 eV", "not_searched": ["No further reaction was searched, since in the learned potential the precursor reacts freely with the face itself."], "whole_molecule": {"held_by": "bonding of its Hf to an inhibitor's O and bonding of its Cl to the face's W", "shortest_distances_Å": {"its Hf to an inhibitor's O": 2.25, "its Cl to the face's W": 2.47}, "height_of_its_Hf_above_the_undisturbed_layer's_highest_heavy_atom_Å": 1.2, "bader_charge_of_the_bound_molecule_e": -0.03, "binding_energy_eV": {"r²SCAN+rVV10": -1.96, "rev-vdW-DF2": -1.55, "optB88-vdW": -1.75, "spread": "0.41 eV (21%)"}, "vibrations": "estimated", "desorption": {"log10_prefactor_per_second_at_250_C": 18.3, "log10_rate_constant_per_second": {"r²SCAN+rVV10": [-4.3, 0.0, 2.9], "rev-vdW-DF2": [0.6, 4.0, 6.3], "optB88-vdW": [-1.8, 2.0, 4.6], "spread": [4.9, 4.0, 3.4]}}}, "fastest_reaction_by_r²SCAN+rVV10_at_250_C": {"equation": "HfCl₄ → HfCl₃* + Cl*", "doubts": ["Some of these results are doubtful; see the notes after them."], "sort": "scission of its Hf–Cl bond", "lengths_at_its_top_Å": {"Hf–Cl, parting": 2.94}, "barrier_eV": {"r²SCAN+rVV10": 1.1, "rev-vdW-DF2": 1.04, "optB88-vdW": 1.05, "spread": "0.06 eV (5%)"}, "top_eV": {"r²SCAN+rVV10": -0.86, "rev-vdW-DF2": -0.52, "optB88-vdW": -0.7, "spread": "0.34 eV (40%)"}, "reaction_energy_eV": {"r²SCAN+rVV10": -0.94, "rev-vdW-DF2": -0.58, "optB88-vdW": -0.77, "spread": "0.36 eV (38%)"}, "vibrations": "from the clean face and estimated", "log10_prefactor_per_second_at_250_C": 13.1, "notes_on_the_results": {"doubts": ["By r²SCAN+rVV10 at 250 °C its product mostly falls back, so its rate rests on the assumed further step, and would be higher if that is quicker, as when its parts move apart on the metal or one of them desorbs."]}}, "log10_rate_of_the_fastest_reaction_per_site_per_second": {"r²SCAN+rVV10": [-12.1, -9.7, -8.1], "rev-vdW-DF2": [-11.6, -9.5, -9.9], "optB88-vdW": [-11.6, -9.3, -8.4], "spread": [0.5, 0.4, 1.8]}}, "Si₃N₄": {"cell": "1.16 nm², with 109 atoms in the slab and its layer, 1×1 k-points and a cutoff of 540 eV", "whole_molecule": {"held_by": "bonding of its Hf to an inhibitor's O", "shortest_distances_Å": {"its Hf to an inhibitor's O": 2.24}, "height_of_its_Hf_above_the_undisturbed_layer's_highest_heavy_atom_Å": 1.2, "bader_charge_of_the_bound_molecule_e": -0.06, "binding_energy_eV": {"r²SCAN+rVV10": -1.58, "rev-vdW-DF2": -1.29, "optB88-vdW": -1.5, "HSE06-D3(BJ)": -1.54, "ωB97M-V": -1.67, "spread": "0.38 eV (24%)"}, "vibrations": "estimated", "desorption": {"log10_prefactor_per_second_at_250_C": 17.9, "log10_rate_constant_per_second": {"r²SCAN+rVV10": [-1.4, 2.3, 4.8], "rev-vdW-DF2": [2.2, 5.2, 7.2], "optB88-vdW": [-0.4, 3.1, 5.4], "HSE06-D3(BJ)": [-0.9, 2.7, 5.2], "ωB97M-V": [-2.5, 1.4, 4.1], "spread": [4.7, 3.8, 3.1]}}}, "fastest_reaction_by_r²SCAN+rVV10_at_250_C": {"equation": "[CHO₂]* + HfCl₄ → Cl* + [CHO₂]HfCl₃, where the inhibitor's group is in square brackets", "doubts": ["Some of these results are doubtful; see the notes after them."], "sort": "an attack at the O that anchors the inhibitor, with a ligand going to the face's Si", "lengths_at_its_top_Å": {"Hf–Cl, parting": 2.55, "O–Si, parting": 2.75, "Hf–O, forming": 2.25, "Cl–Si, forming": 2.39}, "barrier_eV": {"r²SCAN+rVV10": 1.34, "rev-vdW-DF2": 1.21, "optB88-vdW": 1.26, "HSE06-D3(BJ)": 1.23, "ωB97M-V": 1.24, "spread": "0.13 eV (10%)"}, "top_eV": {"r²SCAN+rVV10": -0.24, "rev-vdW-DF2": -0.08, "optB88-vdW": -0.24, "HSE06-D3(BJ)": -0.31, "ωB97M-V": -0.43, "spread": "0.35 eV (146%)"}, "reaction_energy_with_the_by_product_in_the_gas_eV": {"r²SCAN+rVV10": 0.28, "rev-vdW-DF2": 0.29, "optB88-vdW": 0.33, "HSE06-D3(BJ)": 0.28, "ωB97M-V": 0.31, "spread": "0.05 eV (18%)"}, "desorption_barrier_of_the_by_product_eV": {"r²SCAN+rVV10": 1.12, "rev-vdW-DF2": 0.92, "optB88-vdW": 1.15, "HSE06-D3(BJ)": 1.28, "ωB97M-V": 1.31, "spread": "0.39 eV (35%)"}, "vibrations": "estimated", "log10_prefactor_per_second_at_250_C": 13.1, "notes_on_the_results": {"doubts": ["Its saddle wasn't followed down to the reactants and the products.", "Its saddle is so flat that the precursor's and the reacting atoms' vibrations show no unstable mode, so it may be only a shoulder.", "Other bonds changed too, or an inhibitor was pushed up, and the energies include that."]}}, "log10_rate_of_the_fastest_reaction_per_site_per_second": {"r²SCAN+rVV10": [-3.9, -0.3, 1.1], "rev-vdW-DF2": [-1.8, 0.0, -0.1], "optB88-vdW": [-3.4, 0.3, 1.1], "HSE06-D3(BJ)": [-3.3, 0.6, 1.6], "ωB97M-V": [-5.2, -0.6, 2.0], "spread": [3.4, 1.2, 2.1]}, "other_reactions": [{"equation": "N–H* + HfCl₄ → N–HfCl₃* + HCl", "r²SCAN+rVV10": {"reaction_energy_with_the_by_product_in_the_gas_eV": 0.31}}]}}, "comparison": {"about": "These are calculated steps on ideal slabs, and no forecast of whether or where a film grows, even where the methods agree. A rule that we built on such steps called 22 of 50 published cases of selective deposition rightly (44%), where always saying “no selectivity” gets 25. What follows comes from the same states as the rates above. The precursor's uptake is how often an empty site gains it for at least a second. Where the bound molecule stays that long, every collision is assumed to count, less any that a calculated saddle before that state turns back. Otherwise it's the collisions times the chance of its likeliest reaction that leaves its central atom there. It has a range where a product can fall back or carry that atom off, or where the whole molecule, if it ignored its neighbours, would fill most sites but leaves within a second, as the further step that uses that state up takes a second or no time. Where r²SCAN+rVV10 has a by-product leave within that second, its calculated exit is the further step, and gives no range. By our own criterion the inhibitor stays where a lone molecule takes the layer's form within 100 s at 100 Pa, and then can't return to the gas within a second. A form that loses an H to a metal, or an acidic one to a bare metallic nitride's N or a metal's adsorbed O (whose hop to the metal is assumed), stays instead unless it's over 0.2 eV uphill in free energy, with that H adsorbed or gone as H₂ at 0.1 Pa, and always where we lack the H's energy. The layer is then taken to be complete, unless heat removes one of its molecules, or takes one over the top of a scission on a metal (other than a β hydrogen's), within a second, which may only thin it, and the precursor then has no rate. Nor has it where a form that wouldn't last crosses such a top, or loses one of two fragments other than H, sooner than it returns to the gas. Otherwise, where no form stays the surface is taken to be clean, though a few molecules may still break there, and where only another form does, whose layer wasn't calculated, the precursor has no rate. A layer is full by our own cut-off on what a further molecule gains, and a missing molecule's site is as it was before the inhibitor came. Further bonds, cross-links and reactions of a molecule's leftover ligands are left out, and only a few sorts of loss were searched. A form that has given off a by-product is assumed not to return, though on a hydroxylated oxide it might, by taking a neighbouring OH's proton.", "the_inhibitor's_fate": {"W(110)": {"rev-vdW-DF2": ["stays", "thins or decomposes", "thins or decomposes"], "optB88-vdW": ["stays", "stays", "thins or decomposes"]}, "Si₃N₄": {"r²SCAN+rVV10": ["stays", "stays", "stays"], "rev-vdW-DF2": ["stays", "stays", "stays"], "optB88-vdW": ["stays", "stays", "stays"], "HSE06-D3(BJ)": ["stays", "stays", "stays"], "ωB97M-V": ["stays", "stays", "stays"]}}, "log10_of_the_precursor's_uptake_on_W(110)_over_that_on_Si₃N₄": {"without the inhibitor": {"r²SCAN+rVV10": [0.0, 0.0, 0.0], "rev-vdW-DF2": [0.0, 0.0, 0.0], "optB88-vdW": [0.0, 0.0, 0.0], "spread": [0.0, 0.0, 0.0]}}, "at_250_C": {"without the inhibitor": "By r²SCAN+rVV10, on W(110) the precursor binds by 3.1 eV and stays, and is assumed to be taken up at every collision, which is an upper limit, as any barrier on its way in is left out. On Si₃N₄ the precursor binds by 2.1 eV and stays, and is assumed to be taken up at every collision, which is an upper limit, as any barrier on its way in is left out. Its calculated uptake is within tenfold on the two by all 3 methods. It's over 1 s⁻¹ on both by all 3 methods."}}}